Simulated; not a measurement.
{"step": "C2H2* → CHC* + H*", "covered_by": "SiCl*, 9 in the cell, or 9.3 a nm²", "face": "CsCl-type RuSi(110)", "about": "Part of a network of reactions for the thermal atomic layer deposition of RuSi on itself. The slab was cut from the crystal at rev-vdW-DF2's lattice (a = 2.931 Å), and is 6.3 Å thick, with its lowest 50% of atoms held and Ru and Si outermost. In rev-vdW-DF2 it had the lowest surface energy of 8 endings of 5 low-index faces that aren't polar, each in its smallest cell, at chemical potentials midway between those of the film's equilibria with its two neighbouring solids. In rev-vdW-DF2's tests of this slab with Cl, CO and an adatom, a finer k-mesh than the energies' moved an energy of adsorption by up to 0.03 eV (1.5%), a wider cell (where the site was the same) by 0.02 eV (1.1%), and more held layers by 0.04 eV (2.2%), where the percentages are of those energies' mean size. The film is taken to be this form of the crystal, though it may grow in another, or be amorphous.", "method": "Plane-wave PAW DFT in our DFT code. rev-vdW-DF2 made the structures and vibrations, from starts that learned potentials proposed, and r²SCAN+rVV10, optB88-vdW and RPBE are single points on those structures. optB88-vdW is close kin to rev-vdW-DF2, so their agreement shows little. RPBE has no dispersion, so it binds large fragments too weakly, to the slab and to each other. A star marks what is adsorbed. Energies are electronic, with no zero-point energy unless they say so. PET-MAD ran with D3 dispersion. The slab is Ru32Si32, with its lowest 32 atoms held, in a cell of 0.97 nm² by 25 Å, with a dipole correction. Its k-mesh is 2×2 shifted for structures and 3×3 for energies, which are extrapolated from a Gaussian smearing of 0.2 eV. Each energy had a search for lower electronic states. rev-vdW-DF2's also tested for a magnet, and the other methods have spin only where it found one. In a bond or a structure the slab's atoms are marked (s) and the layer's (l), and z is from the slab's highest atom under the layer alone. Atoms count as bonded within 1.22 times the sum of their covalent radii plus 0.1 Å, and hollows of different stacking aren't told apart. Wavenumbers are with the slab held still, so by the reduced mass the stretch of a bond to one of its atoms is too low, by up to about half where that atom is much the lighter. The layer is held still too, so the stretch of a heavy atom's bond to one of its light atoms can be several times too low. The layer's copies are spectators, and whatever the equation names is added to them. Every structure has that same count, which stay whole on the slab but are arranged anew, and its energy is taken against the layer alone, as its own search arranged it, which needn't be the lowest way. What is added can squeeze the spectators into the rest of a small cell, which can cost more than on a wide face at this coverage. Only a metal atom that is added, bare or in a complex, may bond to spectators, and not if one of its ligands is their like. Any other bond to one counts as another species, and so as another step. Whether such a layer would form, or last at a process's temperature, isn't tested here. Each reactant and product is at its lowest found, in a cell of its own with the whole layer.", "the_layer_alone_in_rev-vdW-DF2": {"copies_by_their_bonds": {"Si to 2 Ru and 1 Si": 7, "Si to 1 Ru and 1 Si": 1, "Si to 2 Ru and 2 Si": 1}, "contacts_of_bonding_length_between_copies": {"Si–Si": 5, "Cl–Si": 1}}, "search": "The learned potential PET-MAD began 18 scans and 40 guesses with the bonds half made, tried tops in 64 further arrangements of the spectators, and refined the lowest. DFT tried 3 of its lowest paths, and a lower one may exist. Moves between sites, of the spectators too, are taken to be faster than the step.", "known_errors": ["Against 15 barriers of small molecules on Ru, Rh, Ir and NiAl, derived from measurements (three are those of functionals that match molecular beams, one of them RPBE), the mean absolute error was 0.41 eV (46% of the mean size) in rev-vdW-DF2, 0.50 (55%) in r²SCAN+rVV10, 0.35 (39%) in optB88-vdW and 0.16 (18%) in RPBE. On average rev-vdW-DF2 put the 7 from the gas 0.56 eV (77%) too low, the 5 splittings on the surface 0.29 eV (31%) too low and the 3 recombinations 0.28 eV (22%) too high. In rev-vdW-DF2, 29 differences between them of over 0.2 eV (0.87 on average) were 58% off, and 86% had the right sign. So rev-vdW-DF2 missed our pass mark (0.2 eV and 25%, with differences under 50% off and 85% right in sign). RPBE met it. Trends between faces are barely tested. No measured case had a halogen, a precursor or a large ligand, or was on Mo or a silicide.", "That check is of clean faces. Among spectators only two values were checked, water's binding among O on Ru and CO's barrier to burning among O on Rh (with 0.44 of a layer, against the measured 0.5), and the mean absolute error was 0.18 eV (20% of the mean size) in rev-vdW-DF2, 0.33 (37%) in r²SCAN+rVV10, 0.18 (21%) in optB88-vdW and 0.27 (30%) in RPBE. These are too few for a pass.", "A lower arrangement may exist. A fragment that is no step's reactant has seldom had such a start.", "Of 161 random states and tops on covered faces, a search twice as long from another seed found one lower by over 0.1 eV for 29 (18%), by 1.12 eV at most, and only a higher one for 25. It found one for 1 of the 2 that had none.", "In 14 random cases with no spin in the narrower cells, VASP's r²SCAN+rVV10 gave the saddles' heights over their two ends within 0.008 eV of this program's on average (1.0% of their mean size), and 0.04 eV at worst."], "outcome": "The top is a saddle that was converged on DFT's forces, with a negative curvature along its mode. DFT relaxations from its two sides gave the structures before and after it. Those could stop at 0.05 eV/Å, so either may be a shelf and no true minimum.", "top_above_the_reactants_eV": {"covered": {"rev-vdW-DF2": 1.44, "r²SCAN+rVV10": 1.51, "optB88-vdW": 1.48, "RPBE": 1.44, "range": "0.07 eV, 5% of their mean size (0.07 eV without RPBE)"}, "clean": {"rev-vdW-DF2": 1.18, "r²SCAN+rVV10": 1.31, "optB88-vdW": 1.28, "RPBE": 1.27}}, "top_above_the_free_molecule_eV": {"covered": {"rev-vdW-DF2": 0.32, "r²SCAN+rVV10": 0.27, "optB88-vdW": 0.05, "RPBE": 0.83, "range": "0.78 eV, 212% of their mean size (0.27 eV without RPBE)", "signs": "agree"}, "clean": {"rev-vdW-DF2": -0.68, "r²SCAN+rVV10": -0.78, "optB88-vdW": -0.5, "RPBE": 0.16}}, "top_above_the_products_eV": {"covered": {"rev-vdW-DF2": -0.13, "r²SCAN+rVV10": 0.1, "optB88-vdW": -0.22, "RPBE": -0.81, "range": "0.91 eV, 289% of their mean size (0.32 eV without RPBE)"}, "clean": {"rev-vdW-DF2": 0.8, "r²SCAN+rVV10": 0.88, "optB88-vdW": 0.82, "RPBE": 0.81}}, "reaction_energy_eV": {"covered": {"rev-vdW-DF2": 1.56, "r²SCAN+rVV10": 1.41, "optB88-vdW": 1.71, "RPBE": 2.25, "range": "0.84 eV, 48% of their mean size (0.30 eV without RPBE)", "signs": "agree"}, "clean": {"rev-vdW-DF2": 0.38, "r²SCAN+rVV10": 0.42, "optB88-vdW": 0.45, "RPBE": 0.46}}, "rise_of_the_top_from_the_clean_face_eV": {"rev-vdW-DF2": 1.0, "r²SCAN+rVV10": 1.04, "optB88-vdW": 0.55, "RPBE": 0.67, "range": "0.49 eV, 60% of their mean size (0.49 eV without RPBE)", "signs": "agree"}, "rates": {"about": "By transition-state theory, at kT/h over the highest in free energy of the top and the two sides, with no tunnelling, diffusion or count of equivalent paths. Where two fragments meet, a constant is per site, and is to be multiplied by both coverages. The adsorbate's atoms vibrate harmonically on a rigid slab, with imaginary modes and those under 50 cm⁻¹ raised to that, which understates the entropy of what is loosely bound. They leave out the layer's own vibrations and the entropy of its arrangements.", "°C": [200, 300, 400], "forward": {"rev-vdW-DF2_zero_point_change_to_the_top_eV": -0.16, "rev-vdW-DF2_prefactor_over_the_top_at_300_°C_per_s": "1.0e+13", "log10_rate_constant_per_s": {"rev-vdW-DF2": [-2.1, 0.7, 2.7], "r²SCAN+rVV10": [-1.4, 1.1, 3.0], "optB88-vdW": [-3.6, -0.5, 1.6], "RPBE": [-9.4, -5.3, -2.5], "range": [8.0, 6.4, 5.5], "range_without_RPBE": [2.2, 1.6, 1.4]}}, "backward": {"rev-vdW-DF2_zero_point_change_to_the_top_eV": -0.03, "rev-vdW-DF2_prefactor_over_the_top_at_300_°C_per_s": "5.4e+12", "log10_rate_constant_per_s": {"rev-vdW-DF2": [13.0, 13.1, 13.1], "r²SCAN+rVV10": [12.0, 12.2, 12.3], "optB88-vdW": [13.0, 13.1, 13.1], "RPBE": [13.0, 13.1, 13.1], "range": [1.0, 0.9, 0.8], "range_without_RPBE": [1.0, 0.9, 0.8]}}, "from_the_gas": {"about": "Of an ideal gas that is trapped at every collision, and then either leaves or takes this step, on 15 sites a nm². It assumes a free way to where the path begins, which may be a ready hole in the layer, so the real chance may be orders of magnitude lower.", "collisions_per_site_and_s_at_10_Pa": [16000.0, 14000.0, 13000.0], "log10_chance_per_collision_if_the_way_in_is_free": {"rev-vdW-DF2": [-8.5, -7.6, -7.0], "r²SCAN+rVV10": [-6.6, -6.1, -5.8], "optB88-vdW": [-6.7, -6.1, -5.7], "RPBE": [-21.2, -18.1, -15.9], "range": [14.6, 12.0, 10.2], "range_without_RPBE": [1.9, 1.5, 1.3]}}}, "in_rev-vdW-DF2": {"apart": {"C2H2*": "C to 2 Ru and 1 Si (×2)", "CHC*": "C to 3 Ru and 1 Si; C to 1 Ru and 1 Si", "H*": "H to 1 Ru"}, "along_the_path": {"before": {"eV_against_the_top_on_the_structures_mesh": -1.46, "parting_C3–H4_Å": 1.09, "bonded": "C to 2 Ru and 1 Si (×2)"}, "top": {"eV_against_the_top_on_the_structures_mesh": 0.0, "parting_C3–H4_Å": 1.44, "bonded": "C to 2 Ru and 1 Si (×2); H to 1 Ru"}, "after": {"eV_against_the_top_on_the_structures_mesh": -0.29, "parting_C3–H4_Å": 2.17, "bonded": "C to 2 Ru and 1 Si (×2); H to 1 Ru"}}, "at_the_top": {"bonds_to_the_slab_Å": {"C1–Si(s)": [1.95], "C1–Ru(s)": [2.17, 2.46], "C3–Si(s)": [1.85], "C3–Ru(s)": [2.04, 2.23], "H4–Ru(s)": [1.69]}, "own_bonds_Å": {"C1–H2": 1.1, "C1–C3": 1.42}, "bader_charge_e": -1.53, "bader_charges_e": {"C1": -0.74, "H2": 0.1, "C3": -0.93, "H4": 0.03}, "work_function_eV": {"the_layer_alone": 5.11, "with_it": 5.43}, "wavenumbers_cm-1": "817i 328 362 469 531 605 795 892 1068 1184 1700 2945", "to_the_nearest_spectators_Å": ["H4–Si(l) 2.57", "C1–Si(l) 2.92", "H2–Si(l) 3.01"], "structure_Å": "C1 0.00 0.00 0.84; H2 0.17 -0.10 1.93; C3 -1.29 0.46 0.44; H4 -2.27 -0.42 1.02; Si(s) 1.19 -1.13 -0.22; Ru(s) 0.32 1.79 -0.35; Ru(s) -1.70 -1.42 -0.22; Si(s) -2.45 1.63 -0.39; Si(l) -1.96 -2.86 1.77; Si(l) 1.57 2.35 1.60; Si(l) 2.52 -1.93 2.41"}}, "notes": ["Where a top lies below the reactants or the products, the barrier is only the rise to the higher of those."], "notes_on_the_results": {"doubts": ["C2H2*, with the layer, moves an atom of the slab by about 1.47 Å, so it doesn't simply lie on the face as that was cut.", "CHC*, with the layer, moves an atom of the slab by about 1.3 Å, so it doesn't simply lie on the face as that was cut.", "H*, with the layer, moves an atom of the slab by about 1.02 Å, so it doesn't simply lie on the face as that was cut.", "In rev-vdW-DF2 1 of 4 starts of H* didn't stay as they were. The lowest of those bonded to a spectator, or changed or pushed off one, 0.24 eV above the given state.", "The top, with the layer, moves an atom of the slab by about 1.56 Å, so it doesn't simply lie on the face as that was cut."]}, "run_times": ["a search for a fragment's layers with the learned potential PET-MAD (96 atoms): 2,830 s on 16 vCPUs (AMD EPYC).", "anneals by molecular dynamics, and relaxations with a learned potential, and not DFT (82 atoms): 108 s on one shared H100.", "relaxations with a learned potential, and not DFT (82 atoms): 2 s on one shared H100.", "rev-vdW-DF2 relaxation of a slab in our DFT code, 5 runs (82 atoms): 81 to 106 s each on 16 vCPUs (AMD EPYC).", "rev-vdW-DF2 single point on a slab in our DFT code, with a search for lower electronic states, 5 runs (82 to 86 atoms): 39 to 698 s each on 16 vCPUs (AMD EPYC, Intel Xeon).", "a search for a fragment's poses with the learned potential PET-MAD (68 atoms): 105 s on 16 vCPUs (AMD EPYC).", "a search for a step's saddles with the learned potential PET-MAD, 2 runs (68 to 86 atoms): 418 to 892 s each on 16 vCPUs (AMD EPYC, Intel Xeon).", "a search for a fragment's poses among spectators with the learned potential PET-MAD (86 atoms): 399 s on 16 vCPUs (Intel Xeon).", "rev-vdW-DF2 search for a saddle and its ends in our DFT code, with the learned potential PET-MAD choosing the steps (86 atoms): 1,710 s on 16 vCPUs (Intel Xeon).", "r²SCAN+rVV10 single point on a slab in our DFT code, with a search for lower electronic states, 3 runs (82 to 86 atoms): 89 to 244 s each on 16 vCPUs (AMD EPYC, Intel Xeon).", "optB88-vdW single point on a slab in our DFT code, with a search for lower electronic states, 3 runs (82 to 86 atoms): 49 to 55 s each on 16 vCPUs (AMD EPYC, Intel Xeon).", "RPBE single point on a slab in our DFT code, with a search for lower electronic states, 3 runs (82 to 86 atoms): 34 to 46 s each on 16 vCPUs (AMD EPYC, Intel Xeon).", "rev-vdW-DF2 force constants of an adsorbate by finite differences in our DFT code (86 atoms): 602 s on 16 vCPUs (Intel Xeon)."]}